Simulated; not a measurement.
{"formula": "RuSn", "space_group": "Pm-3m", "property": "plasma frequency and Fermi velocity", "method": {"name": "r²SCAN", "program": "The DFT code and BoltzTraP2 26.3.1", "known_error": "In our tests on 28 metals, its plasma frequencies missed the measured ones by 13% in the median and were mostly too high, most of all in the magnets Fe and FeSn, at 1.7 and 2.6 times the measured."}, "notes": ["BoltzTraP2 interpolated the bands from 3542 irreducible k-points. The sums over the Fermi surface are at 300 K, without spin–orbit coupling. The plasma frequency is Drude's, unscreened. All electrons are taken to have one mean free path λ, which isn't calculated. Correlations that make electrons heavier are left out."], "structure": {"cell": {"a": 3.208}, "sites": [["Ru", "1a", 0, 0, 0], ["Sn", "1b", 0.5, 0.5, 0.5]], "relaxed_in": "r²SCAN", "starting_structure": "a calculated one from the Open Quantum Materials Database"}, "values": {"plasma_frequency_eV": 3.8, "rms_fermi_velocity_1e5_m_per_s": 7.78, "resistivity_times_mean_free_path_1e-16_ohm_m2": 31.1}, "ground_state": {"method": "r²SCAN", "program": "dft", "energy_above_hull_meV_per_atom": 63, "magnetic_order": "none"}, "notes_on_the_results": {"notes": ["On their own k-mesh, these sums have 0.15 states per eV and atom at the Fermi level."]}, "run_times": {"this_property": ["r²SCAN single point with band energies, 9 runs (2 atoms, 1,372 k-points): from 4 s (bands at 320 k-points) to 19 s (bands at 3,542 k-points) on 4 vCPUs (AMD EPYC), summing to 71 s.", "BoltzTraP2, band interpolation and Boltzmann transport, 4 runs (2 atoms): from 5 s (3 bands, 91 irreducible k-points) to 26 s (4 bands, 1,360 irreducible k-points) on 4 vCPUs (AMD EPYC), summing to 48 s.", "BoltzTraP2, band interpolation and Boltzmann transport (2 atoms, 4 bands, 3,542 irreducible k-points): 2.8 min on 32 vCPUs (AMD EPYC).", "Together these used 96 vCPU-minutes."]}}